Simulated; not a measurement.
{"property": "formation energy and charge levels of a defect in a 2D semiconductor or insulator", "host": "monolayer SnSe₂ (1T)", "formula": "SnSe2", "defect": "Ga on a site of Se", "symbol": "Ga_Se", "series": ["Atoms on a site of Se, in monolayer SnSe₂, with what is put in changing", "Monolayers with Ga on the site of an anion, with the host changing"], "method": "Plane-wave PAW DFT in our DFT code, on a free-standing monolayer that repeats only in its plane, with no symmetry and no vibrations. r²SCAN+rVV10 made 100 rough relaxations in a cell of 36 sites at one k-point, from different sites, remade bonds, random moves and net spins, and from the lowest neutral shapes among 120 relaxations in a learned potential. The search had no starts from the learned potential PET-MAD. In 3,051 other cases its starts gave a neutral form over 0.1 eV (4% of a typical gap) below the other first starts' in 1.0%, and such a form of another defect in 2.4%. That test covered only neutral states. r²SCAN+rVV10 relaxed the lowest few at each charge in the main cell of 108 sites at Γ, and HSE06, which has no dispersion here, relaxed the lowest few of those, and each charge's shape at the next. r²SCAN+rVV10 also tried HSE06's lowest. rev-vdW-DF2 relaxed only r²SCAN+rVV10's lowest, or failing that HSE06's. Each of these three functionals has its own lattice, which is held. Forces were brought under 0.025 eV/Å. The charges from −2 to +2 were tried. The screened hybrid is a single point on HSE06's structure. It is r²SCAN with a share of exact exchange that follows the sheet's calculated screening, from 10% at short range to 100% at long range. Spin–orbit coupling is only in the values that name it, which are single points with any moment along the normal. Each listed charge's lowest state in the main cell was tested by our DFT code's search for lower electronic states. A charged cell is corrected to a lone defect by our own form of the dielectric-slab correction (after Komsa and others, Phys. Rev. X 4, 031044), with r²SCAN+rVV10's static polarisabilities and the far atoms' potentials. The large cell has 192 sites.", "lab_check_and_known_error": "This kind missed its lab check for levels, sites and ionisation energies, and passed it for the type of doping. The levels were measured by tunnelling in Mo and W dichalcogenides on substrates, while these sheets are free, and are themselves uncertain by 0.1 to 0.35 eV. With spin–orbit shifts added, HSE06's one-electron levels missed 21 measured depths by 0.30 eV on average (14% of the gap, against a mark of 10%), mostly by being shallower, and ordered 87% of clearly different pairs rightly. Its charge transition levels missed 12 by 0.29 eV (15%), the screened hybrid's by 0.27 (14%), and both ordered only 55% rightly. HSE06 had the measured type of doping in 24 of 26 cases, and the site, shape or spin in 10 of 14, some of them measured on thicker crystals, and two hosts' ionisation energies missed by 3% on average. Before doubtful measurements were set aside those were 25 of 29, 10 of 15 and, for three hosts, 6%. No formation energy was checked against a measurement. In r²SCAN+rVV10, and mostly in Mo and W dichalcogenides, a cell about twice as large moved formation energies and levels by 0.02 eV on average (under 1% of the mean energy or gap), though a shallow carrier's can move by 0.2. In that functional VASP repeated 49 formation energies to 0.02 eV on average (0.7% of their mean size), and 99 levels to under 0.01 eV (0.3% of the gap). In 59 cases from across this kind, a search with three times the starts found an HSE06 state that was over 0.1 eV lower (4% of a typical gap) at 10 of 195 charges, by up to 0.85 eV, though at none in a Mo or W dichalcogenide.", "definitions": "A defect counts as named while its guests stay near their sites and no other atom leaves its own by most of a bond. Other defects of the same atoms, such as swaps, weren't searched in full. Charge transition levels are thermodynamic, between the lowest shapes and spins found at each charge, and include the weakly screened energy of charging a sheet in vacuum. Of the band gaps, only the screened hybrid's and G₀W₀'s have that energy too, so a level just beyond another method's edge (a negative depth) can be inside a free sheet's gap. The screened hybrid's depths can be a few tenths of an eV too large, as its gap is mostly wider than G₀W₀'s and lacks spin–orbit coupling. A substrate or a dielectric would narrow the gap, and make donors and acceptors shallower. A carrier spreads over the cell if its mean weight on the outer half of the atoms is over 60% of that on all. A charge that is only such a carrier isn't counted, and a method that doesn't hold a charge has no value for its levels. A defect that is positive at mid-gap acts as a donor, and one that is negative as an acceptor, while a neutral one may still be a deep trap. There two charges are given where a level lies within 0.1 eV, and a neutral defect's spread carrier counts as given up. The screening length is 2π times the in-plane polarisability. One-electron levels are Kohn–Sham eigenvalues above that method's valence band, aligned by the far atoms with no charge correction. They're among the ten bands on either side of the last filled one, less those that spread over the cell. Without spin or spin–orbit coupling each holds two electrons. HSE06's solid reservoirs have r²SCAN+rVV10's cells, which are scaled to its own minimum unless they hold layers, chains or molecules. In a limit that is rich in one of the host's elements, the monolayer sets the other's, and no further compound is considered. A method in which the monolayer is unstable against its elements has no such limits. Heights count from the bent sheet, and nearest atoms are in Å from the defect's middle, with z along the normal. Moments are Hirshfeld's. A small v is a vacancy.", "notes": ["In HSE06 and r²SCAN+rVV10 neutral Ga_Se is metastable, since the same atoms are lower as another defect, which is described at the end. No barrier between them was calculated, and no other neutral value is of that form.", "At the charge +2 the atoms ended in HSE06 as another defect than when neutral, or didn't settle, so the levels and the stable charges leave it out.", "At the charge -2, r²SCAN+rVV10 didn't hold a further electron at the defect.", "In HSE06 the charge -1 is stable over less than 0.15 eV, which is within the method's error."], "host_values": {"lattice_constants_Å": {"HSE06": [3.823], "r²SCAN+rVV10": [3.815], "rev-vdW-DF2": [3.848]}, "bonds_in_HSE06_Å": {"Sn–Se": [2.7]}, "band_gap_eV": {"HSE06": 1.52, "screened hybrid": 2.36, "r²SCAN+rVV10": 1.1, "rev-vdW-DF2": 0.71, "r²SCAN+rVV10 with spin–orbit coupling": 1.08, "G₀W₀ from r²SCAN, on HSE06's structure": 2.19}, "valence_band_from_the_vacuum_eV": {"HSE06": -6.58, "screened hybrid": -7.05, "r²SCAN+rVV10": -6.34, "rev-vdW-DF2": -6.17, "r²SCAN+rVV10 with spin–orbit coupling": -6.29}, "static_screening_length_in_r²SCAN+rVV10_Å": 57.8, "carriers_trapped_by_the_perfect_sheet": {"about": "In the same cells and methods, the sheet with no defect was searched for a pair of holes or of electrons that traps itself, from joined atoms and broken bonds, and in HSE06 for a single carrier, from a few distortions. A positive depth means that they are lower trapped than in the band, and a negative one that the state is metastable. No barrier to trapping was calculated, and none of this was checked against a measurement.", "states": [{"carriers": "two holes", "structure_in_HSE06": "Of the host's atoms, these have drawn together: Se–Se from 3.82 to 2.39 Å. Of the host's atoms, these have drawn apart: Se–Sn from 2.70 to 3.85 Å (×2). The sheet bends by 0.2 Å across the cell.", "transition": "(+2/0)", "above_the_valence_band_eV": {"HSE06": -0.08, "screened hybrid": 0.24, "r²SCAN+rVV10": -0.44}}]}, "formation_energy_eV_per_formula_unit": {"HSE06": -1.22, "r²SCAN+rVV10": -1.11, "rev-vdW-DF2": -0.81}}, "formation_energy_when_neutral_eV": {"caution": "Some of these results are doubtful; see the notes after them.", "from solid Ga (Cmce) and solid Se (P3_121)": {"HSE06": 1.69, "r²SCAN+rVV10": 1.86, "rev-vdW-DF2": 0.91, "r²SCAN+rVV10 in the large cell": 1.94}, "on the two limits": "They are lower bounds, since a guest's own compounds with the host's elements may form first, which can raise them by several eV.", "Sn-rich, with Ga from solid Ga (Cmce)": {"HSE06": 1.08, "r²SCAN+rVV10": 1.3, "rev-vdW-DF2": 0.51}, "Se-rich, with Ga from solid Ga (Cmce)": {"HSE06": 1.69, "r²SCAN+rVV10": 1.86, "rev-vdW-DF2": 0.91}, "notes_on_the_results": {"caution": ["A carrier spreads over the cell, so this value depends on the cell's size. In r²SCAN+rVV10 it moves by +0.26 eV from Γ to the zone's boundary. At the charge 0 the same atoms were 0.7 eV lower as another defect, in HSE06, which isn't counted."]}}, "charge_with_the_Fermi_level_at_mid_gap": {"HSE06": "+1", "screened hybrid": "+1", "r²SCAN+rVV10": "+1", "rev-vdW-DF2": "+1"}, "charges_stable_within_the_gap": {"HSE06": [1, 0, -1], "screened hybrid": [1, 0, -1]}, "charge_transition_levels": [{"transition": "(+1/0)", "caution": "Some of these results are doubtful; see the notes after them.", "from_the_vacuum_eV": {"HSE06": -5.41, "screened hybrid": -5.45, "r²SCAN+rVV10": -5.57, "rev-vdW-DF2": -5.78, "r²SCAN+rVV10 with spin–orbit coupling": -5.55, "r²SCAN+rVV10 in the large cell": -5.54}, "above_the_valence_band_eV": {"HSE06": 1.17, "screened hybrid": 1.6, "r²SCAN+rVV10": 0.77, "rev-vdW-DF2": 0.4, "r²SCAN+rVV10 with spin–orbit coupling": 0.74, "r²SCAN+rVV10 in the large cell": 0.8}, "below_the_conduction_band_eV": {"HSE06": 0.36, "screened hybrid": 0.76, "r²SCAN+rVV10": 0.33, "rev-vdW-DF2": 0.31, "r²SCAN+rVV10 with spin–orbit coupling": 0.34, "r²SCAN+rVV10 in the large cell": 0.31}, "notes_on_the_results": {"caution": ["A carrier spreads over the cell, so this is a shallow, band-like level whose depth is mostly set by the cell's size, above all in the screened hybrid. In r²SCAN+rVV10 it moves by +0.18 eV from Γ to the zone's boundary. At the charge +1 the same atoms were 0.7 eV lower as another defect, in HSE06, which isn't counted. At the charge 0 the same atoms were 0.7 eV lower as another defect, in HSE06, which isn't counted."]}}, {"transition": "(0/-1)", "caution": "Some of these results are doubtful; see the notes after them.", "from_the_vacuum_eV": {"HSE06": -5.13, "screened hybrid": -5.22, "r²SCAN+rVV10": -5.09, "r²SCAN+rVV10 with spin–orbit coupling": -5.08, "r²SCAN+rVV10 in the large cell": -5.08}, "above_the_valence_band_eV": {"HSE06": 1.45, "screened hybrid": 1.83, "r²SCAN+rVV10": 1.25, "r²SCAN+rVV10 with spin–orbit coupling": 1.21, "r²SCAN+rVV10 in the large cell": 1.25}, "below_the_conduction_band_eV": {"HSE06": 0.07, "screened hybrid": 0.53, "r²SCAN+rVV10": -0.14, "r²SCAN+rVV10 with spin–orbit coupling": -0.14, "r²SCAN+rVV10 in the large cell": -0.15}, "notes_on_the_results": {"caution": ["A carrier spreads over the cell at one of the two charges, so this value depends on the cell's size. In r²SCAN+rVV10 it moves by -0.04 eV from Γ to the zone's boundary. At the charge 0 the same atoms were 0.7 eV lower as another defect, in HSE06, which isn't counted. At the charge -1 the same atoms were 0.7 eV lower as another defect, in r²SCAN+rVV10's rough search, which isn't counted."]}}], "agreement_of_the_methods": "HSE06, r²SCAN+rVV10 and rev-vdW-DF2 agree on the sign of the formation energy from the elements, and span 0.95 eV, or 51% of the largest. HSE06, screened hybrid, r²SCAN+rVV10 and rev-vdW-DF2 agree on its charge at mid-gap. From the vacuum, the 4 functionals' (+1/0) levels span 0.37 eV, or 24% of HSE06's gap. From the vacuum, the 3 functionals' (0/-1) levels span 0.13 eV, or 9% of HSE06's gap.", "states": [{"charge": 1, "method": "HSE06", "net_spin_μB": 0, "structure": "One Ga lies 1.29 Å beyond the sheet's outer plane of atoms, with 2 Se at 2.82 Å and 1 Sn at 2.90 Å. A site of Se is empty, and around it Sn–Sn is 3.90 (×2) and 4.35 Å, against 3.82 Å in the perfect sheet. The sheet bends by 0.2 Å across the cell.", "Bader_charges_e": ["Ga +0.53"], "one_electron_levels_in_the_gap_eV": {"HSE06": ["0.28: filled, 68% on Se, 25% on Sn, 7% on Ga"], "r²SCAN+rVV10 with spin–orbit coupling": ["0.23 (×2): filled"]}, "charge_correction_eV": 0.59, "nearest_atoms": ["Ga 0.81 0.47 2.82", "Sn 0.94 0.54 -0.07", "Se 3.21 -0.60 1.78", "Se 1.08 3.08 1.78", "Sn -2.93 0.82 -0.46", "Sn -0.75 -2.94 -0.46", "Se -4.50 -0.42 1.30", "Se -2.62 -3.69 1.30", "Se -2.74 2.71 1.43", "Se 0.97 -3.73 1.43", "Se -2.63 -1.51 -1.74", "Se 1.17 -1.66 -1.69", "Se -0.85 1.85 -1.69"]}, {"charge": 0, "method": "HSE06", "net_spin_μB": 1, "structure": "One Ga lies 1.17 Å beyond the sheet's outer plane of atoms, with 2 Se at 2.78 and 2.81 Å and 1 Sn at 2.86 Å. A site of Se is empty, and around it Sn–Sn is 3.88 (×2) and 4.33 Å, against 3.82 Å in the perfect sheet. Of the host's atoms, these have drawn apart: Se–Sn from 2.70 to 3.17 Å and Se–Sn from 2.70 to 3.19 Å. The sheet bends by 0.2 Å across the cell.", "Bader_charges_e": ["Ga +0.49"], "electrons_spread_over_the_cell": 1, "one_electron_levels_in_the_gap_eV": {"HSE06": ["0.27: up, filled, 66% on Se, 26% on Sn, 8% on Ga", "0.28: down, filled, 66% on Se, 26% on Sn, 8% on Ga"], "r²SCAN+rVV10 with spin–orbit coupling": ["0.22 (×2): filled"]}, "nearest_atoms": ["Ga 0.78 0.46 2.68", "Sn 0.97 0.55 -0.18", "Se 1.11 3.07 1.76", "Se 3.21 -0.58 1.76", "Sn -0.72 -2.92 -0.44", "Sn -2.90 0.83 -0.46", "Se -2.70 2.70 1.42", "Se -4.48 -0.40 1.31", "Se -2.59 -3.71 1.33", "Se 1.01 -3.73 1.43", "Se -2.59 -1.49 -1.74", "Se -0.83 1.86 -1.74", "Se 1.22 -1.66 -1.74"]}, {"charge": -1, "method": "HSE06", "net_spin_μB": 0, "structure": "One Ga lies 0.89 Å beyond the sheet's outer plane of atoms, with 2 Se at 2.77 Å and 1 Sn at 2.84 Å. A site of Se is empty, and around it Sn–Sn is 3.56, 3.98 and 4.07 Å, against 3.82 Å in the perfect sheet. Of the host's atoms, these have drawn apart: Se–Sn from 2.70 to 3.25 Å and Se–Sn from 2.70 to 3.33 Å. The sheet bends by 0.2 Å across the cell.", "Bader_charges_e": ["Ga +0.44"], "one_electron_levels_in_the_gap_eV": {"HSE06": ["0.07: filled, 81% on Se, 10% on Ga, 9% on Sn", "0.44: filled, 59% on Se, 25% on Sn, 16% on Ga", "0.78: filled, 69% on Se, 29% on Sn"], "r²SCAN+rVV10 with spin–orbit coupling": ["0.36 (×2): filled", "0.72 (×2): filled"]}, "charge_correction_eV": 0.52, "nearest_atoms": ["Ga 0.74 0.44 2.37", "Sn -0.67 -2.53 0.23", "Se 3.26 -0.53 1.73", "Se 1.13 3.09 1.64", "Sn 1.07 0.50 -0.45", "Sn -2.90 0.77 -0.59", "Se -2.64 2.67 1.28", "Se -4.49 -0.34 1.33", "Se -2.86 -3.77 1.66", "Se 1.37 -3.84 1.74", "Se -2.73 -1.52 -1.75", "Se -0.82 1.85 -1.87", "Se 1.40 -1.74 -1.77"]}], "lowest_neutral_shapes_of_the_search": [{"method": "r²SCAN+rVV10, roughly, in the small cell", "above_the_lowest_eV": 0.0, "net_spin_μB": 1, "structure": "One Ga lies 0.88 Å beyond the sheet's outer plane of atoms, in a hollow, with 2 Se at 2.75 and 2.77 Å and 1 Sn at 2.78 Å. A site of Se is empty, and around it Sn–Sn is 3.64, 3.87 and 4.08 Å, against 3.82 Å in the perfect sheet. Of the host's atoms, these have drawn apart: Se–Sn from 2.71 to 3.21 Å and Se–Sn from 2.71 to 3.29 Å."}, {"method": "r²SCAN+rVV10, roughly, in the small cell", "above_the_lowest_eV": 0.46, "net_spin_μB": 1, "structure": "One Ga lies 0.41 Å inwards from a site of Se, with 3 Sn at 2.61, 2.69 and 2.74 Å."}], "the_same_neutral_atoms_as_another_defect": {"lower_by_eV": {"HSE06": 0.65, "r²SCAN+rVV10": 0.74}, "method": "HSE06", "net_spin_μB": 1, "structure": "One Sn lies 0.61 Å beyond the sheet's outer plane of atoms, with 1 Ga at 2.67 Å and 2 Se at 2.72 Å. One Ga lies 0.49 Å along the normal and 0.17 Å sideways from a site of Sn, with 3 Se at 2.49 Å and 1 Sn at 2.67 Å. From it, that site's other neighbours are 2 Se at 3.47 Å. A site of Se is empty, and around it Sn–Sn is 4.29 Å, against 3.82 Å in the perfect sheet. Those two sites are 2.70 Å apart. The sheet bends by 0.2 Å across the cell."}, "run_times": ["r²SCAN+rVV10 single point in our DFT code (36 atoms): 18 s on 4 vCPUs (AMD EPYC).", "r²SCAN+rVV10 rough relaxations of the search, up to eight in turn, in our DFT code, 22 runs (36 atoms): 66 to 1,756 s each on 4 vCPUs (AMD EPYC 9755).", "relaxations with a learned potential, and not DFT (36 atoms): 6 s on one shared H100.", "r²SCAN+rVV10 single point in our DFT code, 6 runs (108 atoms): 45 to 280 s each on 16 vCPUs (AMD EPYC, AMD EPYC 9755).", "r²SCAN+rVV10 relaxation in our DFT code, 18 runs (108 atoms): 223 to 1,144 s each on 16 vCPUs (AMD EPYC 9755, Intel Xeon 6975P-C, Intel Xeon Platinum 8488C).", "HSE06 single point in our DFT code (108 atoms): 14 s on one H200.", "HSE06 relaxation in our DFT code, 13 runs (108 atoms): 15 to 42 s each on one H100.", "r²SCAN+rVV10 search for a lower electronic state in our DFT code, 6 runs (108 atoms): 349 to 584 s each on 16 vCPUs (AMD EPYC 9755).", "HSE06 search for a lower electronic state in our DFT code, 5 runs (108 atoms): 38 to 50 s each on one H100.", "screened hybrid single point in our DFT code (108 atoms): 36 s on one H200.", "screened hybrid single point with a search for a lower electronic state in our DFT code, 4 runs (108 atoms): 52 to 119 s each on one H100.", "rev-vdW-DF2 single point in our DFT code (108 atoms): 47 s on 16 vCPUs (AMD EPYC).", "rev-vdW-DF2 relaxation with a search for a lower electronic state in our DFT code, 4 runs (108 atoms): 256 to 654 s each on 16 vCPUs (AMD EPYC 9755, Intel Xeon Platinum 8488C).", "r²SCAN+rVV10 spin–orbit single point in our DFT code (108 atoms): 14 s on one H200.", "r²SCAN+rVV10 spin–orbit single point with a search for a lower electronic state in our DFT code, 4 runs (108 atoms): 14 to 41 s each on one H100.", "r²SCAN+rVV10 single point in our DFT code (192 atoms): 13 s on one H200.", "r²SCAN+rVV10 relaxation in our DFT code, 4 runs (192 atoms): 23 to 40 s each on one H100."]}